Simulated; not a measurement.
{"formula": "La5NiTe2", "space_group": "Pbam", "property": "magnetic ground state among collinear orders", "method": {"name": "r²SCAN+rVV10", "program": "dft", "known_error": "On metals of V to Ni other than oxides and halides in our tests, it told rightly whether a magnet has a net moment or is an antiferromagnet in 82 of 96, made strong magnets' net moments 14% too large on average, and gave moments to 13 of 22 that have no magnetic order. Its competing phases and elements may have used any of our builds. Put on one zero, their energies agreed within 0.13 meV per atom in nine of ten, but about one magnetic run in fifty ended in another state."}, "notes": ["The moments are spins alone, and a site's is that within a sphere whose radius is about 0.4 of its atom's shortest bond.", "A label such as La1 counts that element's sites, in the structure's order.", "The values with spin–orbit coupling rest on a further run, with no atom moved and the spins started along c. All the others leave it out.", "The polarisation is averaged over about 0.1 eV.", "Moments that are too large can reverse the polarisation's sign, as they do in iron.", "In our tests, without rVV10, r²SCAN made most magnetic metals' net moments too large, a few by over half. A weak moment can be several times too large, and even a large one may not be real."], "caution": "Some of these results are doubtful; see the notes after them.", "structure": {"cell": {"a": 8.155, "b": 12.764, "c": 4.653}, "sites": [["La", "2a", 0, 0, 0], ["La", "4g", 0.1138, 0.3084, 0], ["La", "4h", 0.2061, 0.5583, 0.5], ["Ni", "2c", 0, 0.5, 0], ["Te", "4h", 0.0957, 0.8221, 0.5]], "relaxed_in": "r²SCAN+rVV10", "starting_structure": "a calculated one from the Alexandria database"}, "values": {"magnetic_order": "ferromagnetic", "kind_of_order_is_decided_in_this_method": false, "net_moment_μB_per_formula_unit": 1.77, "magnetisation_T": 0.085, "site_moments_μB": {"La1": 0.19, "La2": 0.06, "La3": 0.11, "Ni": 0.25}, "spin_polarisation_at_fermi_level_percent": 23, "with_spin_orbit": {"sizes_of_spin_moments_μB": {"La": {"from": 0.06, "to": 0.18}, "Ni": 0.25}, "net_spin_moment_μB_per_formula_unit": 1.77}, "without_it_on_the_same_k_points": {"sizes_of_spin_moments_μB": {"La": {"from": 0.06, "to": 0.18}, "Ni": 0.26}, "net_spin_moment_μB_per_formula_unit": 1.82}, "list_of_orders": [{"order": "parallel spins", "energy_meV_per_magnetic_atom": 0}, {"order": "spins opposed in half of the La1–Ni pairs at 6.38 Å", "energy_meV_per_magnetic_atom": 4.2}, {"order": "spins opposed in all of the La1–Ni pairs at 6.38 Å (0.1 μB on La)", "energy_meV_per_magnetic_atom": 10.9}, {"order": "no moments", "energy_meV_per_magnetic_atom": 16.3}]}, "ground_state": {"method": "r²SCAN+rVV10", "program": "dft", "energy_above_hull_meV_per_atom": 18}, "notes_on_the_results": {"notes": ["By their coarse meshes of k-points, the list's energies can be several meV off.", "The magnetic order is undecided, since the lowest states are too close to rank with confidence. One of them has opposed spins and no net moment, and the values are for another. DFT often gives a metal weak moments that the real one lacks, so this one's may not be real.", "This is the lowest state found from 19 collinear starts. The list's distances and energies, per magnetic atom, are from rougher runs with fewer k-points, on the structure relaxed from parallel spins. With the full k-points, and relaxed only where that promised a gain, the best other state lies 1.6 meV per magnetic atom higher. Most of the moment lies outside the spheres of the atoms that count as magnetic, so these energies aren't couplings between those atoms' spins. The atoms that count as magnetic here are 1/5 of the La and all of the Ni."]}}